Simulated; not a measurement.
{"series": "Crystals in P6_3/mmc with 6 Hg and 2 X in the primitive cell: Hall coefficients", "what_changes": "the element X, and at times its site or the structure's type", "about": "These values are gathered from the members' own records, and the series may have further members that aren't given here. A pair of members is compared in the methods that have both. The methods disagree on it if two put it in opposite orders, each by more than any stated margin, and it's otherwise too close to tell if one is within that margin. Signs are counted likewise. A percentage is null where the mean size is within the margin. Agreement between methods doesn't show that they're right.", "quantities": [{"quantity": "the mean weak-field Hall coefficient at 295 K, for equal mean free paths, in 1e-10 m³/C", "methods_and_checks": ["Plane-wave PAW DFT, on perfect crystals at zero pressure, some of which may really be disordered, or stable only at another pressure or temperature. The main method is r²SCAN. Every method takes the main one's 0 K lattice. The transport is semiclassical, and the scattering isn't calculated: all states are assumed to have equal paths. The mean is a third of the Hall tensor's trace, and is negative for electrons. Our Hall coefficients missed their lab check, which was fixed beforehand for equal paths. In 15 nonmagnetic compounds at room temperature, two of them silicides and none an aluminide, the main method's differed from the measured ones by a median 59%, with one sign wrong, and 5 of 14 elements' signs were wrong too. For equal times the compounds' differed by 57%, with no sign wrong. With the phonons' own scattering they differed by 39%, with no sign wrong, in the 14 that gave a value. Most of the measurements are of films or were read off figures, and three doubtful ones were left out. Other studies of three of our worst misses, which we looked for only afterwards, differ from those used by up to tenfold and lie nearer to ours, so these figures may overstate our errors up to twofold."], "members": [{"member": "LiHg3 (P6_3/mmc)", "note": "In HSE06 the program warned of a possible lower state, with a gap or unpaired spins, though true metals can get that warning too. None was searched for.", "r²SCAN": -1.31, "PBEsol": -0.981, "LAK": -1.77, "HSE06": -0.606, "r²SCAN with spin–orbit coupling": -0.905}, {"member": "CaHg3 (P6_3/mmc)", "note": "In HSE06 the program warned of a possible lower state, with a gap or unpaired spins, though true metals can get that warning too. None was searched for. For a field along at least one axis, the Hall coefficient's sign depends on the scattering.", "r²SCAN": -1.6, "PBEsol": -1.59, "LAK": -1.65, "HSE06": -1.49, "r²SCAN with spin–orbit coupling": -2.17}, {"member": "SrHg3 (P6_3/mmc)", "note": "In HSE06 the program warned of a possible lower state, with a gap or unpaired spins, though true metals can get that warning too. None was searched for. For a field along at least one axis, the Hall coefficient's sign depends on the scattering.", "r²SCAN": -1.64, "PBEsol": -1.66, "LAK": -1.8, "HSE06": -1.52, "r²SCAN with spin–orbit coupling": -1.95}, {"member": "YHg3 (P6_3/mmc)", "note": "In HSE06 the program warned of a possible lower state, with a gap or unpaired spins, though true metals can get that warning too. None was searched for. The mean Hall coefficient's sign depends on the scattering: r²SCAN's for equal paths is the opposite of that for equal times, and so may be wrong. In r²SCAN its bands' parts of the mean Hall coefficient for equal paths nearly cancel, so unequal scattering could change even its sign.", "r²SCAN": 0.252, "PBEsol": 0.293, "LAK": 0.171, "HSE06": 0.415, "r²SCAN with spin–orbit coupling": -0.515}, {"member": "LaHg3 (P6_3/mmc)", "note": "In HSE06 the program warned of a possible lower state, with a gap or unpaired spins, though true metals can get that warning too. None was searched for. The mean Hall coefficient's sign depends on the scattering: r²SCAN's for equal paths is the opposite of that for equal times, and so may be wrong. In r²SCAN its bands' parts of the mean Hall coefficient for equal paths nearly cancel, so unequal scattering could change even its sign. In r²SCAN with spin–orbit coupling the Hall tensor's terms change sharply with energy, which our row of energies may not resolve, so at 295 K it may be 10% off or more.", "r²SCAN": 0.192, "PBEsol": 0.239, "LAK": 0.512, "HSE06": 0.291, "r²SCAN with spin–orbit coupling": -0.579}], "agreement": {"margin": 0.05, "all methods": {"on_each_member's_sign": {"agree": 3, "disagree": 2}, "on_each_pair's_order": {"agree": 6, "disagree": 3, "too_close_to_tell": 1}}, "PBEsol against r²SCAN": {"on_each_member's_sign": {"agree": 5, "disagree": 0}, "on_each_pair's_order": {"agree": 9, "disagree": 0, "too_close_to_tell": 1}, "mean_difference": 0.0814, "mean_absolute_difference_as_percent_of_the_mean_size": 9.0, "mean_absolute_difference_in_changes_between_members_as_percent_of_their_mean_size": 13.2}, "LAK against r²SCAN": {"on_each_member's_sign": {"agree": 5, "disagree": 0}, "on_each_pair's_order": {"agree": 6, "disagree": 2, "too_close_to_tell": 2}, "mean_difference": -0.0862, "mean_absolute_difference_as_percent_of_the_mean_size": 21.4, "mean_absolute_difference_in_changes_between_members_as_percent_of_their_mean_size": 29.9}, "HSE06 against r²SCAN": {"on_each_member's_sign": {"agree": 5, "disagree": 0}, "on_each_pair's_order": {"agree": 9, "disagree": 0, "too_close_to_tell": 1}, "mean_difference": 0.239, "mean_absolute_difference_as_percent_of_the_mean_size": 23.9, "mean_absolute_difference_in_changes_between_members_as_percent_of_their_mean_size": 22.7}, "r²SCAN with spin–orbit coupling against r²SCAN": {"on_each_member's_sign": {"agree": 3, "disagree": 2}, "on_each_pair's_order": {"agree": 9, "disagree": 0, "too_close_to_tell": 1}, "mean_difference": -0.403, "mean_absolute_difference_as_percent_of_the_mean_size": 56.5, "mean_absolute_difference_in_changes_between_members_as_percent_of_their_mean_size": 50.4}}}, {"quantity": "the mean weak-field Hall coefficient at 295 K, for equal relaxation times, in 1e-10 m³/C", "methods_and_checks": ["Plane-wave PAW DFT, on perfect crystals at zero pressure, some of which may really be disordered, or stable only at another pressure or temperature. The main method is r²SCAN. Every method takes the main one's 0 K lattice. The transport is semiclassical, and the scattering isn't calculated: all states are assumed to have equal times. The mean is a third of the Hall tensor's trace, and is negative for electrons. Our Hall coefficients missed their lab check, which was fixed beforehand for equal paths. In 15 nonmagnetic compounds at room temperature, two of them silicides and none an aluminide, the main method's differed from the measured ones by a median 59%, with one sign wrong, and 5 of 14 elements' signs were wrong too. For equal times the compounds' differed by 57%, with no sign wrong. With the phonons' own scattering they differed by 39%, with no sign wrong, in the 14 that gave a value. Most of the measurements are of films or were read off figures, and three doubtful ones were left out. Other studies of three of our worst misses, which we looked for only afterwards, differ from those used by up to tenfold and lie nearer to ours, so these figures may overstate our errors up to twofold."], "members": [{"member": "LiHg3 (P6_3/mmc)", "note": "In HSE06 the program warned of a possible lower state, with a gap or unpaired spins, though true metals can get that warning too. None was searched for.", "r²SCAN": -1.6, "PBEsol": -1.47, "LAK": -2.15, "HSE06": -1.13, "r²SCAN with spin–orbit coupling": -1.4}, {"member": "CaHg3 (P6_3/mmc)", "note": "In HSE06 the program warned of a possible lower state, with a gap or unpaired spins, though true metals can get that warning too. None was searched for. For a field along at least one axis, the Hall coefficient's sign depends on the scattering.", "r²SCAN": -0.994, "PBEsol": -0.996, "LAK": -1.04, "HSE06": -0.916, "r²SCAN with spin–orbit coupling": -1.6}, {"member": "SrHg3 (P6_3/mmc)", "note": "In HSE06 the program warned of a possible lower state, with a gap or unpaired spins, though true metals can get that warning too. None was searched for. For a field along at least one axis, the Hall coefficient's sign depends on the scattering.", "r²SCAN": -1.95, "PBEsol": -1.99, "LAK": -1.51, "HSE06": -2.03, "r²SCAN with spin–orbit coupling": -2.51}, {"member": "YHg3 (P6_3/mmc)", "note": "In HSE06 the program warned of a possible lower state, with a gap or unpaired spins, though true metals can get that warning too. None was searched for. The mean Hall coefficient's sign depends on the scattering: r²SCAN's for equal paths is the opposite of that for equal times, and so may be wrong. In r²SCAN its bands' parts of the mean Hall coefficient for equal paths nearly cancel, so unequal scattering could change even its sign.", "r²SCAN": -1.05, "PBEsol": -1.03, "LAK": -1.09, "HSE06": -0.989, "r²SCAN with spin–orbit coupling": -2.03}, {"member": "LaHg3 (P6_3/mmc)", "note": "In HSE06 the program warned of a possible lower state, with a gap or unpaired spins, though true metals can get that warning too. None was searched for. The mean Hall coefficient's sign depends on the scattering: r²SCAN's for equal paths is the opposite of that for equal times, and so may be wrong. In r²SCAN its bands' parts of the mean Hall coefficient for equal paths nearly cancel, so unequal scattering could change even its sign. In r²SCAN with spin–orbit coupling the Hall tensor's terms change sharply with energy, which our row of energies may not resolve, so at 295 K it may be 10% off or more.", "r²SCAN": -1.4, "PBEsol": -1.4, "LAK": -1.15, "HSE06": -1.99, "r²SCAN with spin–orbit coupling": -2.72}], "agreement": {"margin": 0.05, "all methods": {"on_each_member's_sign": {"agree": 5, "disagree": 0}, "on_each_pair's_order": {"agree": 4, "disagree": 5, "too_close_to_tell": 1}}, "PBEsol against r²SCAN": {"on_each_member's_sign": {"agree": 5, "disagree": 0}, "on_each_pair's_order": {"agree": 9, "disagree": 0, "too_close_to_tell": 1}, "mean_difference": 0.0216, "mean_absolute_difference_as_percent_of_the_mean_size": 2.7, "mean_absolute_difference_in_changes_between_members_as_percent_of_their_mean_size": 14.7}, "LAK against r²SCAN": {"on_each_member's_sign": {"agree": 5, "disagree": 0}, "on_each_pair's_order": {"agree": 8, "disagree": 1, "too_close_to_tell": 1}, "mean_difference": 0.0108, "mean_absolute_difference_as_percent_of_the_mean_size": 19.0, "mean_absolute_difference_in_changes_between_members_as_percent_of_their_mean_size": 92.4}, "HSE06 against r²SCAN": {"on_each_member's_sign": {"agree": 5, "disagree": 0}, "on_each_pair's_order": {"agree": 8, "disagree": 1, "too_close_to_tell": 1}, "mean_difference": -0.0122, "mean_absolute_difference_as_percent_of_the_mean_size": 18.3, "mean_absolute_difference_in_changes_between_members_as_percent_of_their_mean_size": 92.5}, "r²SCAN with spin–orbit coupling against r²SCAN": {"on_each_member's_sign": {"agree": 5, "disagree": 0}, "on_each_pair's_order": {"agree": 6, "disagree": 4}, "mean_difference": -0.653, "mean_absolute_difference_as_percent_of_the_mean_size": 52.4, "mean_absolute_difference_in_changes_between_members_as_percent_of_their_mean_size": 140.5}}}, {"quantity": "the transverse magnetoresistance at 295 K, in 10 T and for a path of 10 nm, in %", "methods_and_checks": ["Plane-wave PAW DFT, on perfect crystals at zero pressure, some of which may really be disordered, or stable only at another pressure or temperature. The main method is r²SCAN. Every method takes the main one's 0 K lattice. The transport is semiclassical, and the scattering isn't calculated: all states are assumed to have equal paths. It's a mean over three axes at right angles, and has no lab check."], "members": [{"member": "LiHg3 (P6_3/mmc)", "note": "In HSE06 the program warned of a possible lower state, with a gap or unpaired spins, though true metals can get that warning too. None was searched for.", "r²SCAN": 2.6, "PBEsol": 2.7, "LAK": 2.5, "HSE06": 2.9, "r²SCAN with spin–orbit coupling": 2.4}, {"member": "CaHg3 (P6_3/mmc)", "note": "In HSE06 the program warned of a possible lower state, with a gap or unpaired spins, though true metals can get that warning too. None was searched for.", "r²SCAN": 4.6, "PBEsol": 4.7, "LAK": 4.9, "HSE06": 4.7, "r²SCAN with spin–orbit coupling": 3.4}, {"member": "SrHg3 (P6_3/mmc)", "note": "In HSE06 the program warned of a possible lower state, with a gap or unpaired spins, though true metals can get that warning too. None was searched for.", "r²SCAN": 5.1, "PBEsol": 5.2, "LAK": 5.3, "HSE06": 5.1, "r²SCAN with spin–orbit coupling": 3.8}, {"member": "YHg3 (P6_3/mmc)", "note": "In HSE06 the program warned of a possible lower state, with a gap or unpaired spins, though true metals can get that warning too. None was searched for.", "r²SCAN": 2.3, "PBEsol": 2.3, "LAK": 2.4, "HSE06": 2.2, "r²SCAN with spin–orbit coupling": 2.2}, {"member": "LaHg3 (P6_3/mmc)", "note": "In HSE06 the program warned of a possible lower state, with a gap or unpaired spins, though true metals can get that warning too. None was searched for.", "r²SCAN": 3.5, "PBEsol": 3.5, "LAK": 3.5, "HSE06": 2.8, "r²SCAN with spin–orbit coupling": 3.1}], "agreement": {"margin": 0.01, "all methods": {"on_each_member's_sign": {"agree": 5, "disagree": 0}, "on_each_pair's_order": {"agree": 9, "disagree": 1}}, "PBEsol against r²SCAN": {"on_each_member's_sign": {"agree": 5, "disagree": 0}, "on_each_pair's_order": {"agree": 10, "disagree": 0}, "mean_difference": 0.06, "mean_absolute_difference_as_percent_of_the_mean_size": 1.7, "mean_absolute_difference_in_changes_between_members_as_percent_of_their_mean_size": 3.9}, "LAK against r²SCAN": {"on_each_member's_sign": {"agree": 5, "disagree": 0}, "on_each_pair's_order": {"agree": 10, "disagree": 0}, "mean_difference": 0.1, "mean_absolute_difference_as_percent_of_the_mean_size": 3.9, "mean_absolute_difference_in_changes_between_members_as_percent_of_their_mean_size": 13.2}, "HSE06 against r²SCAN": {"on_each_member's_sign": {"agree": 5, "disagree": 0}, "on_each_pair's_order": {"agree": 9, "disagree": 1}, "mean_difference": -0.08, "mean_absolute_difference_as_percent_of_the_mean_size": 6.6, "mean_absolute_difference_in_changes_between_members_as_percent_of_their_mean_size": 28.9}, "r²SCAN with spin–orbit coupling against r²SCAN": {"on_each_member's_sign": {"agree": 5, "disagree": 0}, "on_each_pair's_order": {"agree": 10, "disagree": 0}, "mean_difference": -0.64, "mean_absolute_difference_as_percent_of_the_mean_size": 17.7, "mean_absolute_difference_in_changes_between_members_as_percent_of_their_mean_size": 44.7}}}]}